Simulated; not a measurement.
{"formula": "Cu2WO5", "space_group": "C2/m", "property": "magnetic ordering temperature, exchange couplings and magnons", "method": {"name": "r²SCAN fit to collinear orders' energies, with a classical Monte Carlo", "program": "The DFT code and UppASD 6.0.2", "known_error": "On insulators in our tests, it came within a quarter of the measured ordering temperature for 8 of 17, and was mostly too high."}, "notes": ["The couplings are from the energies of collinear orders, with the relaxed crystal held. 24 runs were made, in cells of up to 32 atoms. The k-meshes have 24 to 48 points.", "The Curie–Weiss temperature is much rougher than an ordering temperature, and can have the wrong sign where couplings compete.", "With the same couplings, quantum spins S would have mean-field and Curie–Weiss temperatures (S + 1)/S times as large as these classical ones.", "An element's sites are numbered as they come in the structure.", "The values leave out spin–orbit coupling.", "The remaining notes are on the crystal's structure and ground state.", "r²SCAN can choose the wrong magnetic order, or give one to a crystal that really has none."], "caution": "Some of these results are doubtful; see the notes after them.", "structure": {"cell": {"a": 9.528, "b": 6.509, "c": 8.098, "beta": 121.19}, "sites": [["Cu", "4e", 0.25, 0.25, 0], ["Cu", "4i", 0.0577, 0, 0.198], ["W", "4i", 0.4089, 0, 0.6898], ["O", "4i", 0.1545, 0, 0.034], ["O", "4i", 0.2571, 0, 0.4403], ["O", "4i", 0.3198, 0, 0.8324], ["O", "8j", 0.0364, 0.275, 0.7511]], "relaxed_in": "r²SCAN", "starting_structure": "a calculated one from the Open Quantum Materials Database"}, "values": {"neel_temperature_K": null}, "ground_state": {"method": "r²SCAN", "program": "dft", "energy_above_hull_meV_per_atom": 69, "magnetic_order": "antiferromagnetic"}, "notes_on_the_results": {"notes": ["This fit gave KCuF₃ five times its measured temperature, so with spins on Cu none of the figures below is given as a value.", "They are fitted to E = −Σ J e·e over pairs of unit vectors, so a positive J favours parallel spins. There are 16 couplings, out to 6.5 Å, which take in those of longer bonds. Of the couplings, 11 are too small to tell from none, and taken as none. The fit misses the energies by 0.76 meV per spin, where those energies span 27 meV per spin. With only 7 of the couplings it misses by 0.83, so the others may be standing in for something else, and the results are rough. The spins are Cu1 1.0 and Cu2 1.0 μB, by the orders' net moments.", "The chief couplings in meV, each with the first atom's number of such neighbours and how their spins lie: Cu2–Cu2 +12.8 (1 at 2.80 Å, parallel), −2.3 (2 at 5.98 Å, opposed); Cu1–Cu2 +3.0 (2 at 2.99 Å, half opposed), −6.3 (2 at 3.41 Å, half opposed); Cu1–Cu1 −8.2 (2 at 3.25 Å, opposed).", "All of one atom's couplings add up to: Cu1 +16.4, Cu2 +17.3 meV. In such a sum each counts as positive where it favours this order. In the model, parallel spins lie 14 meV per spin above this order, with the structure held.", "Cooled in UppASD, the model ends in a spiral or canted state, 0.25 meV per spin below this order. That gain is 2.9% of the cooled state's energy. In that state the Cu1–Cu2 pairs at 3.41 Å that are parallel in this order have a mean cosine of −0.19, and the Cu1–Cu2 pairs at 3.41 Å that are opposed in this order have a mean cosine of −0.20. The gain is under twice what the fit misses its own energies by, so it doesn't show which state is really lower.", "In a classical Monte Carlo (UppASD) the cooled state orders at 11 K, against 68 K in mean field. That state isn't the collinear order that was calculated. Its layers or chains are hardly coupled, or their couplings cancel, and a lone layer or chain of such spins never quite orders. So the Monte Carlo's figure is only an estimate: the temperature at which the order spreads across the finite sample that was simulated, or across one of its layers. Whether and where the real crystal orders would depend on its anisotropy and on quantum fluctuations, which are left out. The Curie–Weiss temperature is −42 K.", "The remaining notes are on the crystal's structure and ground state.", "In its magnetic order, a distortion shifts atoms by up to 0.02 Å, which is averaged out in the structure that is given.", "Without a U, the gap in r²SCAN of a compound with moments on an open d shell can be several times too narrow."]}, "run_times": {"this_property": ["r²SCAN single point, 21 runs (spin-polarised): from 14 s to 65 s (both of those: 32 atoms, 24 k-points) on 16 vCPUs, summing to 11 min.", "r²SCAN single point, 3 runs (16 atoms, 48 k-points, spin-polarised): 21 to 39 s each on 4 vCPUs (AMD EPYC), summing to 84 s.", "UppASD, classical Heisenberg Monte Carlo temperature scan with the model's ground state (8 spins and 26 couplings per cell, supercells of some thousands of spins): 1.9 min on 16 vCPUs (AMD EPYC).", "Together these used 3.4 vCPU-hours."]}}